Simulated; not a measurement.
{"material": "amorphous Hf₇₇Si₂₃ oxynitride with 25% N", "family": "amorphous high-κ oxides", "design": {"base": "Hf", "second": "Si", "second_percent": 23, "third": null, "third_percent": 0, "fourth": null, "fourth_percent": 0, "nitrogen": 25}, "nominal_atomic_percent": {"Hf": 27.72, "N": 16.0, "O": 48.0, "Si": 8.28}, "method": "The learned potential PET-MAD-S 1.6 cooled 6 melts of about 100 atoms (starting temperature 4300 to 4500 K) at 96 to 98 K/ps, with its pressure corrected to DFT's, to 45% of their starting temperature, and then to 300 K in a few ps. r²SCAN+rVV10 then relaxed each glass's atoms and volume at 0 K. Springs kept the hot anions from pairing. So fast a quench leaves more disorder than a real glass has, and the composition may really crystallise or unmix. VASP then calculated the cells in r²SCAN+rVV10 at one k-point, without spin. A cell counts as relaxed if no force is over 0.15 eV/Å. A learned potential proposes how the ions follow a strain or a field, and directions in which it slides are pinned. That can leave one cell's modulus a fifth too high. The moduli are Voigt's averages, an upper bound. Neighbours are counted within 1.32 times the cation's usual distance to its three nearest anions, and their means are over the cations. The mean bond length averages each kind of bond's median. The formation energy is from the elements' crystals and molecules, whose runs had their own cutoff and k-meshes, with no correction. The electrons' responses are plain r²SCAN's. The spectrum is of independent electrons on a finer mesh, with the empty bands raised by HSE06's shift. Tauc's line is fitted where α is 30,000 to 200,000 per cm, and no gap is given where it ends well below the cells' lowest transitions. The index is at 633 nm, from ε∞ in a finite field, with that spectrum's dispersion.", "check_against_measurements": {"summary": "Against measurements on dense films and bulk glasses of oxides and oxynitrides, this method's mean error, and its root-mean-square error in a change, were: density 1% low and 5% (45 cases); Young's modulus 18% low and 21% (29 cases); index 1% high and 3% (34 cases); dielectric constant κ 3% low and 37% (76 cases); Tauc gap 13% low and 23% (31 cases, and 1 with no value). Over amorphous materials of all sorts, they were 1% high and 2% for 50 bond lengths, and 1% high and 13% for 53 coordination numbers. No formation energy or thermal conductivity was compared.", "properties": {"density": {"bar": "met", "least_change_taken_as_resolved": "12%"}, "Young's modulus": {"bar": "missed, with an error in a change of 21% (23% among films), against a bar of 11% and 64% for predicting no change", "least_change_taken_as_resolved": "26%"}, "refractive index": {"bar": "missed, with an error in a change of 4.1% among films, against a bar of 3.5% and 19% for predicting no change", "least_change_taken_as_resolved": "7%"}, "dielectric constant κ": {"bar": "missed, with an error in a change of 37% (45% among films), against a bar of 15% and 90% for predicting no change", "least_change_taken_as_resolved": "57%"}, "Tauc gap": {"bar": "missed, with an error in a change of 23%, against a bar of 9% and 39% for predicting no change", "least_change_taken_as_resolved": "26%"}, "mean bond length": {"bar": "missed, with an error in a change of 2.7% among films, against a bar of 2% and 22% for predicting no change", "least_change_taken_as_resolved": "4%"}, "mean coordination number": {"bar": "missed, with an error in a change of 13% (15% among films), against a bar of 10% and 69% for predicting no change", "least_change_taken_as_resolved": "17%"}}}, "density_g_per_cm3": {"mean": 8.198, "standard_error": 0.079, "cells": 6}, "youngs_modulus_gpa": {"mean": 147.316, "standard_error": 4.989, "cells": 6}, "refractive_index": {"mean": 2.149, "standard_error": 0.017, "cells": 4}, "static_dielectric_constant": {"mean": 17.434, "standard_error": 0.569, "cells": 4}, "tauc_gap_ev": {"mean": 4.189, "standard_error": 0.048, "cells": 4}, "mean_coordination": {"mean": 5.653, "standard_error": 0.057, "cells": 6}, "mean_bond_length_angstrom": {"mean": 2.048, "standard_error": 0.005, "cells": 6}, "formation_energy_ev_per_atom": {"mean": -2.99, "standard_error": 0.007, "cells": 6}, "reuss_lower_bound_on_youngs_modulus_gpa": 131.677, "neighbours": {"Hf": {"N": {"number": 1.62, "median_distance_angstrom": 2.146}, "O": {"number": 4.512, "median_distance_angstrom": 2.115}}, "N": {"Hf": {"number": 2.802, "median_distance_angstrom": 2.146}, "Si": {"number": 0.792, "median_distance_angstrom": 1.708}}, "O": {"Hf": {"number": 2.601, "median_distance_angstrom": 2.115}, "Si": {"number": 0.441, "median_distance_angstrom": 1.654}}, "Si": {"N": {"number": 1.52, "median_distance_angstrom": 1.708}, "O": {"number": 2.54, "median_distance_angstrom": 1.654}}}, "spectrum": {"note": "Near and below the gap it includes the defect states that so fast a quench leaves.", "photon_energy_ev": [3.2, 3.7, 4.2, 4.7, 5.2, 5.7, 6.2, 6.7, 7.2], "epsilon_2": [0.0, 0.0, 0.014, 0.402, 1.384, 2.242, 3.115, 3.743, 4.431]}, "notes_on_the_results": {"remarks": ["HSE06's highest filled and lowest empty levels at Γ, which may be a defect's, lie 4.20, 4.31, 4.32, 4.19 eV apart in the cells. It puts the six levels on each side of the gap 0.91 eV further apart, on average, than r²SCAN does.", "Tauc's line is fitted to the cells' mean r²SCAN spectrum of independent electrons, raised by that much, where α is 30,000 to 200,000 cm⁻¹. α first reaches 10,000 cm⁻¹ at 4.45 eV and 100,000 cm⁻¹ at 5.10 eV.", "The cells' own indices are 2.104, 2.169, 2.180, 2.141, and those cells' mean density is 8.216 g/cm³."]}, "run_times": ["melt and quench on the learned potential PET-MAD-S 1.6 (with VASP's single points, to correct its pressure), 6 runs (100 atoms): 3,628 to 6,897 s each on 4 vCPUs (AMD EPYC, Intel Xeon).", "r²SCAN+rVV10 relaxation in VASP, 6 runs (100 atoms): 269 to 921 s each on 16 vCPUs (AMD EPYC, Intel Xeon).", "r²SCAN response to a field in VASP, 4 runs (100 atoms): 851 to 4,048 s each on 16 vCPUs (AMD EPYC, Intel Xeon).", "r²SCAN+rVV10 force constants in VASP, 4 runs (100 atoms): 481 to 1,805 s each on 16 vCPUs (AMD EPYC, Intel Xeon).", "r²SCAN+rVV10 elastic constants in VASP, 6 runs (100 atoms): 765 to 1,446 s each on 16 vCPUs (AMD EPYC, Intel Xeon).", "HSE06 levels in VASP, 4 runs (100 atoms): 170 to 264 s each on 16 vCPUs (AMD EPYC, Intel Xeon).", "r²SCAN optical spectrum in VASP, 4 runs (100 atoms): 527 to 1,026 s each on 16 vCPUs (AMD EPYC, Intel Xeon)."]}